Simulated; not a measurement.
{"formula": "BN", "space_group": "P6_3/mmc", "property": "a dopant's or impurity's charge states, levels and formation energy", "of": {"defect": "Ag on B's site"}, "series": ["Guests on B's site in BN (P6_3/mmc)", "Ag on B's site in different crystals"], "results": {"r²SCAN+rVV10": {"method": {"name": "r²SCAN+rVV10 supercell at one k-point, searched from several starting structures in PBEsol, corrected for its size, and set against HSE06's band edges, with the energies of the states that are stable or nearly so from a larger supercell of 200 atoms", "program": "VASP 6.6.1 for the supercells and the alignment of the band edges, and our DFT code for the host's permittivities, gap in HSE06 and competing phases, with our own scripts for the search, the relaxations and the size correction", "known_error": "As it's run here, against 33 measured levels of 4d and 5d metals on a site (21 in Si or Ge), this method was 0.18 eV off on average, or 14% of the gap (35% at worst), and mostly too high, where guessing mid-gap is 26% off. Any that it didn't find in the gap (5) count as at its edge. That passed our mark. The tests of the method as it's run here weren't blind: the calculation, and our rules for which values count, were refined after results on those cases had been seen, though nothing was fitted to them. Localised holes have come out as much as 0.8 eV too deep, which for Zn in Ga₂O₃ was 108% of the measured depth. Formation energies were checked only for 8 interstitial 3d metals in Si, and were 0.43 eV (16%) from measured ones on average, and mostly too low.", "formation_energies": "They are VASP's, all lowered by 0.03 eV, which is our DFT code's difference from it on single points at a charge of −2, each with its own elements. That is because VASP's PAW files here are lighter."}, "values": {"host_band_gap_in_HSE06_eV": 5.51, "stable_charges": [0, -1, -2], "further_charges_may_be_stable": true, "transition_levels": [{"charges": "0/-1", "above_valence_band_eV": null, "below_conduction_band_eV": null}, {"charges": "-1/-2", "rests_on": "the carrier's orbital in the distorted cell without it, which avoids self-interaction", "above_valence_band_eV": 4.19, "below_conduction_band_eV": 1.33, "kind": "hole localised at the defect"}], "formation_energy_with_fermi_level_at_valence_band_top_eV": {"0": null, "-1": 10.45, "-2": 14.63, "-3": 20.86}, "formation_energy_with_fermi_level_in_mid_gap_eV": null, "growth_for_these_energies": {"favours_the_defect": "most", "chemical_potentials_from_elements_at_0_K_eV": {"Ag": 0.0, "B": -1.77}, "in_equilibrium_with": ["elemental Ag", "N₂ gas at 1000 K and 1 bar"]}, "unpaired_electrons": {"0": 2, "-1": 1, "-2": 0}}, "bader_charges": {"method": "Bader's partition of r²SCAN+rVV10's density in our DFT code, on VASP's structures and spins, in units of e. They are usually much smaller than formal charges.", "by_the_cell's_charge": {"+1": {"guest": 0.9, "atom_that_it_replaces": 2.31, "nearest_neighbours": [{"element": "N", "count": 4, "mean_charge": -1.84, "in_the_perfect_crystal": -2.31}]}, "0": {"guest": 0.74, "atom_that_it_replaces": 2.31, "nearest_neighbours": [{"element": "B", "count": 1, "mean_charge": 2.29, "in_the_perfect_crystal": 2.31}, {"element": "N", "count": 4, "mean_charge": -1.93, "in_the_perfect_crystal": -2.31}]}, "−2": {"guest": 0.54, "atom_that_it_replaces": 2.31, "nearest_neighbours": [{"element": "B", "count": 1, "mean_charge": 2.28, "in_the_perfect_crystal": 2.31}, {"element": "N", "count": 4, "mean_charge": -2.2, "in_the_perfect_crystal": -2.31}]}}}, "second_code": {"method": "Our DFT code repeated the stable states in r²SCAN+rVV10 as single points on VASP's structures and spins, with its own PAW files and its own energies of the elements. It then searched each for a lower electronic state, with the spin free and the atoms held. The structures, the band edges, any change in a larger supercell and any hydrogen-like estimate are taken from the first calculation, so those aren't checked. For a localised carrier only the closed shell at its structure was repeated, since its energy is taken from that.", "levels_above_valence_band": {"(−1/−2)": {"VASP_eV": 4.19, "dft_eV": 4.15, "difference_as_percent_of_the_gap": -0.7}}, "search_by_charge": {"+1": "It found no state more than 0.05 eV lower.", "0": "It found no state more than 0.05 eV lower.", "−2": "It found no state more than 0.05 eV lower."}}}, "HSE06": {"method": {"name": "HSE06 supercell at one k-point, with the atoms relaxed from where r²SCAN+rVV10 left them after a search in PBEsol, and also from where the other hybrid did, and from its own state with a further hole, and corrected for its size, with r²SCAN+rVV10's changes of energy in a larger supercell of 200 atoms", "program": "Our DFT code, after the semilocal runs in VASP 6.6.1, with our own scripts for the search, the relaxations and the size correction", "known_error": "As it's run here, against 33 measured levels of 4d and 5d metals on a site (21 in Si or Ge), this method was 0.12 eV off on average, or 10% of the gap (32% at worst), and mostly too high, where guessing mid-gap is 26% off. Any that it didn't find in the gap (6) count as at its edge. That passed our mark. The tests of the method as it's run here weren't blind: the calculation, and our rules for which values count, were refined after results on those cases had been seen, though nothing was fitted to them. It usually binds a localised hole less deeply than the study in r²SCAN does."}, "values": {"host_band_gap_eV": 5.51, "stable_charges": null, "transition_levels": [{"charges": "+1/0", "above_valence_band_eV": null, "below_conduction_band_eV": null}, {"charges": "0/-1", "above_valence_band_eV": null, "below_conduction_band_eV": null}, {"charges": "-1/-2", "above_valence_band_eV": 3.69, "below_conduction_band_eV": 1.82}]}}, "DD-RSH-CAM": {"method": {"name": "DD-RSH-CAM supercell at one k-point, with the atoms relaxed from where r²SCAN+rVV10 left them after a search in PBEsol, and also from where the other hybrid did, and corrected for its size, with r²SCAN+rVV10's changes of energy in a larger supercell of 200 atoms", "program": "Our DFT code, after the semilocal runs in VASP 6.6.1, with our own scripts for the search, the relaxations and the size correction", "known_error": "As it's run here, against 31 measured levels of 4d and 5d metals on a site (21 in Si or Ge), this method was 0.17 eV off on average, or 13% of the gap (32% at worst), and mostly too high, where guessing mid-gap is 25% off. Any that it didn't find in the gap (6) count as at its edge. That passed our mark. It gave no value for 2 more. The tests of the method as it's run here weren't blind: the calculation, and our rules for which values count, were refined after results on those cases had been seen, though nothing was fitted to them. Localised holes have come out over 1 eV too deep, which for Li in MgO is over 150% of the measured depth."}, "values": {"host_band_gap_eV": 6.73, "stable_charges": null, "transition_levels": [{"charges": "+1/0", "above_valence_band_eV": null, "below_conduction_band_eV": null}, {"charges": "0/-1", "above_valence_band_eV": null, "below_conduction_band_eV": null}, {"charges": "-1/-2", "above_valence_band_eV": 4.4, "below_conduction_band_eV": 2.33}]}}}, "explaining_quantities": {"about": "These are for the first supercell, and the charges that came out stable, except those whose energy is only an estimate. Each functional relaxes from the last one's structure, and stops once it's predicted to gain under 8 meV more (16 in r²SCAN, after its first step), so distances may be a few hundredths of an Å off its own minimum, or still the last one's. One k-point can split bonds that should be equal, by as much as 6% for a soft centre in a narrow gap, and so a splitting of that size doesn't show a real distortion. A guest's move off its site may be false too. Orbitals are Kohn–Sham ones at the supercell's one k-point, which misses the band edges, and count from that functional's own valence-band top with no correction for the cell's charge, so they aren't transition levels. The nearest atoms needn't all be bonded.", "host_band_edges_on_r²SCAN+rVV10's_structure_with_the_mean_potentials_aligned": {"r²SCAN+rVV10": {"valence_band_top_eV": 0.0, "conduction_band_bottom_eV": 4.76}, "HSE06": {"valence_band_top_eV": -0.55, "conduction_band_bottom_eV": 4.96}}, "host_static_permittivity_in_r²SCAN_principal_values": [3.2, 6.3, 6.3], "r²SCAN+rVV10": {"moments_and_shares": "within VASP's atomic spheres", "nearest_atoms_of_the_replaced_atom_Å": {"N": [1.44, 1.44, 1.44]}, "by_charge": {"+1": {"is_settled": false, "nearest_atoms_Å": {"N": [1.99, 2.13, 2.13, 2.24], "B": [2.47]}, "guest_off_its_site_Å": 1.34, "largest_move_of_a_host_atom_Å": 0.39, "the_cell's_moment_μB": 1, "moment_on_the_guest_μB": 0.06, "highest_filled_orbital": {"eV": 0.0, "percent_on_the_guest": 4}, "lowest_empty_orbital": {"eV": 0.48, "percent_on_the_guest": 32}}, "0": {"is_settled": false, "nearest_atoms_Å": {"N": [2.12, 2.13, 2.13, 2.26], "B": [2.57]}, "guest_off_its_site_Å": 1.29, "largest_move_of_a_host_atom_Å": 0.34, "the_cell's_moment_μB": 2, "moment_on_the_guest_μB": 0.29, "highest_filled_orbital": {"eV": 0.42, "percent_on_the_guest": 32}, "lowest_empty_orbital": {"eV": 1.96, "percent_on_the_guest": 22}}, "-1": {"nearest_atoms_Å": {"N": [2.11, 2.12, 2.35, 2.43], "B": [2.59]}, "guest_off_its_site_Å": 1.09, "largest_move_of_a_host_atom_Å": 1.0, "percent_of_the_trapped_carrier_on_the_guest": 28}, "-2": {"nearest_atoms_Å": {"N": [2.15, 2.2, 2.35, 2.48], "B": [2.54, 2.65]}, "guest_off_its_site_Å": 1.12, "largest_move_of_a_host_atom_Å": 1.02, "the_cell's_moment_μB": 0, "highest_filled_orbital": {"eV": 2.4, "percent_on_the_guest": 25}, "lowest_empty_orbital": {"eV": 4.66, "percent_on_the_guest": 32}}}}, "HSE06": {"moments_and_shares": "Hirshfeld's and Voronoi's, in our DFT code", "nearest_atoms_of_the_replaced_atom_Å": {"N": [1.44, 1.44, 1.44]}, "by_charge": {"+1": {"is_settled": false, "nearest_atoms_Å": {"N": [1.96, 2.09, 2.1, 2.22]}, "guest_off_its_site_Å": 1.29, "largest_move_of_a_host_atom_Å": 0.33, "the_cell's_moment_μB": 1, "moment_on_the_guest_μB": 0.08, "highest_filled_orbital": {"eV": -0.02, "percent_on_the_guest": 3}, "lowest_empty_orbital": {"eV": 1.29, "percent_on_the_guest": 27}}, "0": {"is_settled": false, "nearest_atoms_Å": {"N": [2.09, 2.09, 2.09, 2.27], "B": [2.61]}, "guest_off_its_site_Å": 1.23, "largest_move_of_a_host_atom_Å": 0.3, "the_cell's_moment_μB": 2, "highest_filled_orbital": {"eV": 0.25, "percent_on_the_guest": 9}, "lowest_empty_orbital": {"eV": 2.83, "percent_on_the_guest": 18}}, "-1": {"is_settled": false, "nearest_atoms_Å": {"N": [2.1, 2.12, 2.17, 2.27], "B": [2.56]}, "guest_off_its_site_Å": 1.21, "largest_move_of_a_host_atom_Å": 0.45, "the_cell's_moment_μB": 1, "moment_on_the_guest_μB": 0.21, "highest_filled_orbital": {"eV": 2.15, "percent_on_the_guest": 16}, "lowest_empty_orbital": {"eV": 3.31, "percent_on_the_guest": 20}}, "-2": {"is_settled": false, "nearest_atoms_Å": {"N": [2.14, 2.17, 2.32, 2.49], "B": [2.56]}, "guest_off_its_site_Å": 1.09, "largest_move_of_a_host_atom_Å": 1.02, "the_cell's_moment_μB": 0, "highest_filled_orbital": {"eV": 2.28, "percent_on_the_guest": 20}, "lowest_empty_orbital": {"eV": 5.55, "percent_on_the_guest": 16}}}}, "DD-RSH-CAM": {"moments_and_shares": "Hirshfeld's and Voronoi's, in our DFT code", "nearest_atoms_of_the_replaced_atom_Å": {"N": [1.44, 1.44, 1.44]}, "by_charge": {"+1": {"is_settled": false, "nearest_atoms_Å": {"N": [2.14, 2.19, 2.18, 2.23], "B": [2.59, 2.65, 2.66]}, "guest_off_its_site_Å": 1.3, "largest_move_of_a_host_atom_Å": 0.27, "the_cell's_moment_μB": 1, "moment_on_the_guest_μB": 0.06, "highest_filled_orbital": {"eV": -0.05, "percent_on_the_guest": 4}, "lowest_empty_orbital": {"eV": 2.85, "percent_on_the_guest": 10}}, "0": {"is_settled": false, "nearest_atoms_Å": {"N": [2.12, 2.12, 2.12, 2.26], "B": [2.64]}, "guest_off_its_site_Å": 1.22, "largest_move_of_a_host_atom_Å": 0.29, "the_cell's_moment_μB": 2, "moment_on_the_guest_μB": 0.28, "highest_filled_orbital": {"eV": 0.26, "percent_on_the_guest": 8}, "lowest_empty_orbital": {"eV": 4.24, "percent_on_the_guest": 15}}, "-1": {"is_settled": false, "nearest_atoms_Å": {"N": [2.16, 2.16, 2.18, 2.26], "B": [2.55, 2.63]}, "guest_off_its_site_Å": 1.24, "largest_move_of_a_host_atom_Å": 0.43, "the_cell's_moment_μB": 1, "moment_on_the_guest_μB": 0.13, "highest_filled_orbital": {"eV": 2.11, "percent_on_the_guest": 14}, "lowest_empty_orbital": {"eV": 4.68, "percent_on_the_guest": 14}}, "-2": {"is_settled": false, "nearest_atoms_Å": {"N": [2.16, 2.19, 2.33, 2.47], "B": [2.57, 2.69]}, "guest_off_its_site_Å": 1.09, "largest_move_of_a_host_atom_Å": 1.01, "the_cell's_moment_μB": 0, "highest_filled_orbital": {"eV": 2.13, "percent_on_the_guest": 17}, "lowest_empty_orbital": {"eV": 6.77, "percent_on_the_guest": 17}}}}}, "structure": {"host": {"relaxed_in": "r²SCAN+rVV10", "relaxed_by": "our DFT code", "cell": {"a": 2.501, "c": 6.529}, "sites": [["B", "2c", "1/3", "2/3", 0.25], ["N", "2d", "1/3", "2/3", 0.75]], "starting_structure": "a measured one from the Crystallography Open Database"}, "defect_in_r²SCAN+rVV10": {"supercell_vectors_Å": [[3.751, -6.497, 6.529], [-7.502, 0.0, 6.529], [-5.001, -8.662, 0.0]], "the_16_nearest_atoms_from_the_guest_by_charge_Å": {"+1, not settled": [["N", -0.02, 1.12, 1.65], ["N", -1.44, -1.21, 0.98], ["N", 1.41, -1.21, 1.05], ["N", -0.02, -0.43, -2.19], ["B", -0.02, 1.05, -2.24], ["B", 1.26, 1.76, 1.52], ["B", -1.3, 1.76, 1.49], ["B", 1.26, -1.17, -2.19], ["B", -1.3, -1.17, -2.2], ["B", 2.54, -0.41, 1.3], ["B", -2.57, -0.41, 1.25], ["N", 1.23, 1.74, -2.11], ["N", 2.5, 1.03, 1.39], ["N", -2.53, 1.03, 1.34], ["N", -1.27, 1.74, -2.15], ["B", 1.24, -2.61, 1.18]], "0, not settled": [["N", -1.2, -0.74, -1.59], ["N", 0.16, 1.63, -1.37], ["N", 1.55, -0.76, -1.26], ["N", 0.17, 0.05, 2.26], ["B", -1.1, -0.69, 2.22], ["B", 0.17, 1.51, 2.2], ["B", 1.44, -0.69, 2.19], ["B", -2.36, 0.05, -1.47], ["B", -1.09, -2.14, -1.47], ["B", -1.1, 2.24, -1.39], ["B", 1.43, -2.15, -1.35], ["B", 1.43, 2.22, -1.34], ["B", 2.7, 0.05, -1.29], ["N", -2.35, 1.5, -1.39], ["N", -2.33, 0.05, 2.14], ["N", 0.17, -2.85, -1.38]], "-1": [["N", 1.66, -0.63, -1.13], ["N", 0.31, 1.7, -1.22], ["N", 0.24, 0.16, 2.34], ["N", -1.17, -0.69, -2.02], ["B", -1.03, -0.57, 2.31], ["B", -2.25, 0.1, -1.49], ["B", -1.01, -2.03, -1.49], ["B", -0.94, 2.32, -1.26], ["B", 1.51, -0.57, 2.32], ["B", 0.24, 1.62, 2.31], ["B", 1.57, -2.02, -1.24], ["B", 1.56, 2.32, -1.11], ["N", -2.2, 1.57, -1.32], ["B", 2.82, 0.14, -1.09], ["N", 0.29, -2.73, -1.33], ["N", -1.01, -2.01, 2.27]], "-2": [["N", 1.71, -0.75, -1.06], ["N", 0.37, 1.62, -1.45], ["N", 0.31, 0.06, 2.33], ["N", -1.12, -0.8, -2.06], ["B", -0.96, -0.67, 2.26], ["B", -2.17, 0.02, -1.52], ["B", 0.31, 1.52, 2.26], ["B", -0.92, -2.12, -1.49], ["B", -0.85, 2.25, -1.36], ["B", 1.57, -0.67, 2.26], ["B", 1.65, -2.11, -1.23], ["N", -2.14, 1.49, -1.4], ["B", 1.59, 2.23, -1.21], ["B", 2.86, 0.01, -1.11], ["N", -2.2, 0.06, 2.23], ["N", 0.36, -2.84, -1.34]]}}}, "notes": {"on all the methods": ["Charges from +2 to −4 were calculated, in a supercell of 96 atoms whose images lie 9.9 Å apart. There, at one mean-value k-point, away from Γ, VASP relaxed 70 defect structures with PBEsol, and then, with r²SCAN+rVV10, the best at each charge that the defect held. A relaxation stops, often at its first step in the second functional, once it is predicted to gain under 4 meV more in the first or 8 meV in the second (16 after its first step), and that gain is counted. One that runs out of steps may have up to 50 meV left. The size correction (after Kumagai and Oba) uses a static permittivity of 3.2 to 6.3 by axis. Of the structures in PBEsol, 36 began from random distortions, at charges of +1, 0, −1, −2 and −3. Where PBEsol left other forms near the best there, the lowest few were relaxed in r²SCAN+rVV10 too. Last, five in PBEsol began from the best structure of a nearby charge. That stage, with its finds carried to nearby charges, lowered the first supercell's own state by 0.25 eV at −2.", "Only the nearest neighbours are listed, so longer bonds may be left out.", "Every value leaves out spin–orbit coupling, which in r²SCAN+rVV10 hardly changes the host's gap.", "The host was relaxed with its symmetry kept. On a coarser k-mesh that both codes took, VASP's gap with the supercell's PAW files differs from our DFT code's in HSE06 by −0.008 eV (−0.1%), and in DD-RSH-CAM by −0.008 eV (−0.1%).", "DD-RSH-CAM's share of exact exchange comes from the electronic permittivity in r²SCAN, and wasn't made self-consistent. Fitted to the screening in the random-phase approximation on r²SCAN's bands, its inverse range is 1.42 Å⁻¹.", "The search can still miss a lower structure. In 91 settled defects of a random sample, twelve further random starting structures at each charge that they held lowered the least energy at some Fermi level by over 0.1 eV in 11, in r²SCAN's first supercell. The median of those falls was 0.4 eV (17% of the gap), and the largest 1.9 eV. Counting unstable charges too, 27 of 424 states fell by over 0.1 eV. This record's values include no such further random structures.", "At a charge of −2, the stage with random starts replaced the search's earlier state, for a gain of under 0.5 eV. That earlier state didn't go on to any larger supercell or hybrid, where it could be the lower. ", "To scale any error here, 0.1 eV is 1.8% of this crystal's gap in HSE06. The tests and other runs of ours that the methods' notes cite mostly used earlier builds of the programs."], "on r²SCAN+rVV10": ["Aligned by the mean electrostatic potential, HSE06's valence-band top lies 0.55 eV below r²SCAN+rVV10's, and its conduction-band bottom 0.21 eV above r²SCAN+rVV10's, whose gap is 4.76 eV with the supercell's settings. Unless it is said below, a deep level stays put while those edges move, so its depth changes by that edge's shift.", "With r²SCAN+rVV10, VASP also relaxed the states that are stable or nearly so in a larger supercell, of 200 atoms whose images lie 12.5 Å apart, and corrected them likewise. That changed their energies by −0.03 eV at +1, −0.02 eV at 0, +0.09 eV at −1, +0.05 eV at −1 with the hole trapped and +0.08 eV at −2. The results include those changes, while the structures and the relaxation that follows a capture are the first cell's. Any other charge takes the change of the nearest one that was repeated without a trapped carrier. Counting from the valence-band top, the first cell alone gave (+1/0) at 0.62 eV; (0/−1) unsettled at 2.66 eV; (−1/−2) at 4.16 eV. Not all of that is settled.", "At the level (−1/−2) the hole is localised on and around one Ag (one with 4 N neighbours). Its energy is taken from the orbital that it empties, in the distorted cell with that orbital filled, since r²SCAN would spread it out, and moves with the valence-band top from r²SCAN to HSE06.", "At a charge of −2, it has 4 N at 2.15 to 2.48 Å and 1 B at 2.54 Å, where B had 3 N at 1.44 Å, and lies 1.1 Å off the site, and one N atom has moved 1.0 Å off its site. At a charge of 0, with two unpaired electrons and 84% of the atoms' spin on three N and one Ag, it has 4 N at 2.12 to 2.26 Å and 1 B at 2.57 Å, where B had 3 N at 1.44 Å, and lies 1.3 Å off the site. At a charge of +1, with one unpaired electron and 65% of the atoms' spin on two N, it has 4 N at 1.99 to 2.24 Å, where B had 3 N at 1.44 Å, and lies 1.3 Å off the site. At a charge of −1 the defect has the localised hole. 28% of its orbital is on one Ag, with 55% in all on two N nearby. The Ag's 4 bonds to N, of 2.15 to 2.48 Å, change by between −0.09 and +0.01 Å.", "The following capture's numbers are only for information, and aren't settled, since the carrier is loosely trapped, and in an earlier test in GaN such a one's emission came out 0.8 eV too low, or 23% of its gap. At a charge of −1 the defect can capture an electron from the conduction-band bottom, which frees 1.33 eV. The atoms then move, by 1.7 amu^½ Å in mass-weighted distance, and give 0.38 eV to phonons, so the emission peaks at 0.95 eV. Of that relaxation, 0.14 eV is the correction for the cell's size, mostly for the ions' polarisation beyond it. The motion and its forces are only those within the cell. By the forces that set off that motion, the phonons' mean energy is 129 meV, and so the Huang–Rhys factor is 2.9. That makes the band 0.52 eV wide at half its height in the cold, and 0.52 eV at 300 K. The two states' parabolas cross 0.60 eV up, which is the classical barrier to capture without light. Any error in HSE06's gap passes into these energies.", "Each layer's mean position in its plane was held, since in a supercell one defect can make whole layers slide, as it couldn't in a large crystal. Where Ag has a partly filled d or f shell, its levels are less sure, since r²SCAN misplaces such a shell. At a charge of +2 a state with two unpaired electrons lay lowest in PBEsol, but had some of its charge in a band. So the one that was kept, with no unpaired electrons, may be an excited state, and that charge more stable than it seems.", "At a charge of 0 the second hole comes out 1.45 eV less deep than the first, but from plain r²SCAN, which tends to spread such carriers. So that charge may well lie lower, and its energy and levels aren't settled. That charge may be the lowest in mid-gap, so the energy there isn't settled. Whether a charge more positive than 0 is stable isn't known, since that turns on an energy that this method can't give.", "These numbers aren't settled, and are only for information. With the Fermi level at the valence-band top, the formation energy came out at 7.09 eV at a charge of +1 and 7.71 eV at 0. Counted from the valence-band top, the runs put the level (+1/0) at 0.63 eV and the level (0/−1) at 2.74 eV. In mid-gap the formation energy came out at 7.69 eV.", "With the Fermi level at the valence-band top, the formation energy is 27.08 eV at a charge of −4. By these runs that charge is never stable, and in a larger cell the defect may not keep it.", "N₂ is taken as no richer than at 1000 K and 1 bar, and all else is at 0 K.", "The supercell's shape and volume were held, and the strain around this Ag reaches its images, so the formation energies may be too high or too low.", "The size correction reaches 2.8 eV in the first supercell, so the energy at a charge of −3 is less sure. In GaN, two holes that spread as far over their neighbours as this one still came out about 0.2 eV too deep, or 6% of its gap, in the larger supercell. HSE06 often makes so wide a gap too narrow, by a few tenths of an eV or, in the widest, by over 2 eV, so levels may lie further from one edge or both than is given, and one just inside the true gap may be missed. The edges' error also passes into the formation energies of charged states, and of those with a shallow or localised carrier.", "The chemical potentials rest on energies at 0 K in r²SCAN+rVV10, by our DFT code, of the elements, the host and any competing phases, each relaxed within its symmetry and searched for lower magnetic states in small cells. Those phases were picked from lists of known and predicted crystals by earlier calculations and learned potentials' estimates, so one may have been missed. Unmeasured cells that seem to be only the host with a little of the guest weren't counted."], "on HSE06": ["Our DFT code then relaxed the perfect cell and twelve of the defect's structures in HSE06, on the same lattice but without dispersion forces. The perfect cell's atoms hardly moved. The valence-band top is the perfect cell's highest level, moved by HSE06's step from its k-point to the true top, and the gap of 5.5 eV is HSE06's by our DFT code.", "The study in r²SCAN has these doubts. At a charge of 0 the second hole comes out 1.45 eV less deep than the first, but from plain r²SCAN, which tends to spread such carriers. So that charge may well lie lower, and its energy and levels aren't settled. That charge may be the lowest in mid-gap, so the energy there isn't settled. Whether a charge more positive than 0 is stable isn't known, since that turns on an energy that this method can't give. But for a further hole, the hybrid started only from its structures and what those became in the other hybrid, so a level beside a charge of 0 isn't settled here either.", "At each structure's end our DFT code searched for a lower electronic state, with the net spin free. The atoms were held in that search, so it can miss a state that is lower only once they have moved. At a charge of +2 it found a state 0.10 eV lower, with a net moment of 0.0 μB, which isn't counted, since a carrier is in a band or a wide orbital there, which gains too much by exchange with itself in so small a cell.", "At a charge of +2 the defect was also relaxed from the structure and spin that it first had in DD-RSH-CAM, which gave no clearly lower state that it holds tightly. At a charge of +1 the defect was also relaxed from the structure and spin that it first had in DD-RSH-CAM, which gave no clearly lower state that it holds tightly. At a charge of +1 the defect was also relaxed from this hybrid's state at a charge of 0, with a further hole put on another N nearby, which gave no clearly lower state with that hole trapped.", "With r²SCAN+rVV10, VASP also relaxed the states that are stable or nearly so in a larger supercell, of 200 atoms whose images lie 12.5 Å apart, and corrected them likewise. That changed their energies by −0.03 eV at +1, −0.02 eV at 0, +0.05 eV at −1 and +0.08 eV at −2. HSE06 wasn't run in that cell, and its energies at those charges are given the same changes. Any other charge takes the change of the nearest one that was repeated without a trapped carrier. Where its own hole is spread and not trapped, that state takes the change of the one without it.", "As the Fermi level rises through the gap, the defect's charge seems to go from +1 to 0, then −1, then −2. (+1/0) isn't settled, and came out 0.33 eV above the valence-band top and 5.18 eV below the conduction-band bottom. (0/−1) isn't settled, and came out 2.91 eV above the valence-band top and 2.61 eV below the conduction-band bottom. (−1/−2) lies 3.69 eV above the valence-band top and 1.82 eV below the conduction-band bottom.", "Counting from the valence-band top, the study from r²SCAN+rVV10's energies, in the same gap, has (+1/0) at 0.63 eV; (0/−1) unsettled at 2.74 eV; (−1/−2) at 4.19 eV. That study's energy at a charge of −1 isn't plain r²SCAN's, whose self-interaction tends to spread a carrier. The trapped hole's energy is taken from its orbital, as calculated in the same structure without that carrier. Not all of that study's levels are settled.", "At a charge of −2, it has 4 N at 2.14 to 2.49 Å and 1 B at 2.56 Å, where B had 3 N at 1.44 Å, and lies 1.1 Å off the site, and one N atom has moved 1.0 Å off its site. At a charge of −1, with one unpaired electron and 78% of the atoms' spin on two N and one Ag, it has 4 N at 2.10 to 2.27 Å and 1 B at 2.56 Å, where B had 3 N at 1.44 Å, and lies 1.2 Å off the site. At a charge of 0, with two unpaired electrons and 81% of the atoms' spin on three N and one Ag, it has 4 N at 2.09 to 2.27 Å, where B had 3 N at 1.44 Å, and lies 1.2 Å off the site. At a charge of +1, with one unpaired electron and 61% of the atoms' spin on two N, it has 4 N at 1.96 to 2.22 Å, where B had 3 N at 1.44 Å, and lies 1.3 Å off the site.", "The defect's own relaxation in HSE06 gained 0.05 eV at +2, 0.04 eV at +1, 0.03 eV at 0, 0.03 eV at −1, 0.03 eV at −2, 0.05 eV at −3 and 0.03 eV at −4. With self-interaction taken out, the study in r²SCAN traps a hole 4.19 eV from the valence-band top, at a charge of −1. Methods can differ by half an eV or more on such a carrier, even on one structure.", "The following capture's numbers are only for information, and aren't settled, since its level isn't. At a charge of −1 the defect can capture a hole from the valence-band top, which frees 2.91 eV. The atoms then move, by 1.8 amu^½ Å in mass-weighted distance, and give 0.38 eV to phonons, so the emission peaks at 2.53 eV. Of that relaxation, 0.13 eV is the correction for the cell's size, mostly for the ions' polarisation beyond it. The motion and its forces are only those within the cell. By the forces that set off that motion, the phonons' mean energy is 133 meV, and so the Huang–Rhys factor is 2.9. That makes the band 0.53 eV wide at half its height in the cold, and 0.53 eV at 300 K. The two states' parabolas cross 4.2 eV up, which is the classical barrier to capture without light. Any error in HSE06's gap passes into these energies.", "Each layer's mean position in its plane was held, since in a supercell one defect can make whole layers slide, as it couldn't in a large crystal. Where Ag has a partly filled d or f shell, its levels are less sure, since its starting structures and spins come from semilocal functionals, and a hybrid too can misplace such a shell.", "These further numbers aren't settled. Another state at a charge of +2 isn't counted, since a carrier is held only weakly or loosely, and a distortion that wasn't calculated might trap it. If it is counted, then by HSE06's own states, at +2, +1, 0, −1, −2, −3 and −4, the uncounted state at a charge of +2 misses being stable by 0.71 eV. The energy of so spread a hole depends on the cell. At its one k-point, the perfect crystal's highest filled level lies 0.04 eV below the valence-band top, and the hole gains up to 0.15 eV by exchange with itself.", "HSE06 often makes so wide a gap too narrow, by a few tenths of an eV or, in the widest, by over 2 eV, so levels may lie further from one edge or both than is given, and one just inside the true gap may be missed.", "The search can miss holes that are trapped on separate anions, and the hybrid was given a further start for them only where its notes say so, on one choice of atoms. So a state with several holes may lie lower than any here, by some tenths of an eV or more, which would move or add levels on the valence band's side.", "A further hole began with its spin parallel to the others. "], "on DD-RSH-CAM": ["Our DFT code then relaxed the perfect cell and ten of the defect's structures in DD-RSH-CAM, on the same lattice but without dispersion forces. The perfect cell's atoms hardly moved. The valence-band top is the perfect cell's highest level, moved by DD-RSH-CAM's step from its k-point to the true top, and the gap of 6.7 eV is DD-RSH-CAM's by our DFT code. DD-RSH-CAM's share of exact exchange falls from 100% at short range to 26% at long range, which is the inverse of the crystal's electronic permittivity, and is half way between at 0.3 Å.", "The study in r²SCAN has these doubts. At a charge of 0 the second hole comes out 1.45 eV less deep than the first, but from plain r²SCAN, which tends to spread such carriers. So that charge may well lie lower, and its energy and levels aren't settled. That charge may be the lowest in mid-gap, so the energy there isn't settled. Whether a charge more positive than 0 is stable isn't known, since that turns on an energy that this method can't give. The hybrid started only from its structures and what those became in the other hybrid, so a level beside a charge of 0 isn't settled here either.", "At each structure's end our DFT code searched for a lower electronic state, with the net spin free. The atoms were held in that search, so it can miss a state that is lower only once they have moved. At a charge of +2 the state that counts is that search's, with four unpaired electrons, and lies 0.13 eV below the state with two unpaired electrons from which the search began, which is part of its gain on relaxing.", "At a charge of +1 the defect was also relaxed from the structure and spin that it first had in HSE06, which gave no clearly lower state that it holds tightly.", "With r²SCAN+rVV10, VASP also relaxed the states that are stable or nearly so in a larger supercell, of 200 atoms whose images lie 12.5 Å apart, and corrected them likewise. That changed their energies by −0.03 eV at +1, −0.02 eV at 0, +0.05 eV at −1 and +0.08 eV at −2. DD-RSH-CAM wasn't run in that cell, and its energies at those charges are given the same changes. Any other charge takes the change of the nearest one that was repeated without a trapped carrier. Where its own hole is spread and not trapped, that state takes the change of the one without it.", "As the Fermi level rises through the gap, the defect's charge seems to go from +1 to 0, then −1, then −2. (+1/0) isn't settled, and came out 0.95 eV above the valence-band top and 5.78 eV below the conduction-band bottom. (0/−1) isn't settled, and came out 3.62 eV above the valence-band top and 3.11 eV below the conduction-band bottom. (−1/−2) lies 4.40 eV above the valence-band top and 2.33 eV below the conduction-band bottom.", "Counting from the valence-band top, the study from r²SCAN+rVV10's energies, in HSE06's gap of 5.5 eV, has (+1/0) at 0.63 eV; (0/−1) unsettled at 2.74 eV; (−1/−2) at 4.19 eV. That puts (+1/0) 4.89 eV and (−1/−2) 1.33 eV below HSE06's conduction-band bottom. That study's energy at a charge of −1 isn't plain r²SCAN's, whose self-interaction tends to spread a carrier. The trapped hole's energy is taken from its orbital, as calculated in the same structure without that carrier. Not all of that study's levels are settled.", "At a charge of −2, it has 4 N at 2.16 to 2.47 Å and 1 B at 2.57 Å, where B had 3 N at 1.44 Å, and lies 1.1 Å off the site, and one N atom has moved 1.0 Å off its site. At a charge of −1, with one unpaired electron and 55% of the atoms' spin on one N, it has 4 N at 2.16 to 2.26 Å and 2 B at 2.55 to 2.63 Å, where B had 3 N at 1.44 Å, and lies 1.2 Å off the site. At a charge of 0, with two unpaired electrons and 83% of the atoms' spin on three N and one Ag, it has 4 N at 2.12 to 2.26 Å, where B had 3 N at 1.44 Å, and lies 1.2 Å off the site. At a charge of +1, with one unpaired electron and 78% of the atoms' spin on three N, it has 4 N at 2.14 to 2.23 Å and 1 B at 2.59 Å, where B had 3 N at 1.44 Å, and lies 1.3 Å off the site.", "The defect's own relaxation in DD-RSH-CAM gained 0.49 eV at +2, 0.22 eV at +1, 0.05 eV at 0, 0.06 eV at −1, 0.08 eV at −2, 0.15 eV at −3 and 0.10 eV at −4. With self-interaction taken out, the study in r²SCAN traps a hole 4.19 eV from the valence-band top, at a charge of −1. Methods can differ by half an eV or more on such a carrier, even on one structure.", "The following capture's numbers are only for information, and aren't settled, since its level isn't. At a charge of −1 the defect can capture a hole from the valence-band top, which frees 3.62 eV. The atoms then move, by 1.8 amu^½ Å in mass-weighted distance, and give 0.45 eV to phonons, so the emission peaks at 3.17 eV. Of that relaxation, 0.13 eV is the correction for the cell's size, mostly for the ions' polarisation beyond it. The motion and its forces are only those within the cell. By the forces that set off that motion, the phonons' mean energy is 138 meV, and so the Huang–Rhys factor is 3.3. That makes the band 0.59 eV wide at half its height in the cold, and 0.59 eV at 300 K. The two states' parabolas cross 5.5 eV up, which is the classical barrier to capture without light. Any error in DD-RSH-CAM's gap passes into these energies.", "Each layer's mean position in its plane was held, since in a supercell one defect can make whole layers slide, as it couldn't in a large crystal. Where Ag has a partly filled d or f shell, its levels are less sure, since its starting structures and spins come from semilocal functionals, and a hybrid too can misplace such a shell.", "The search can miss holes that are trapped on separate anions, and the hybrid was given a further start for them only where its notes say so, on one choice of atoms. So a state with several holes may lie lower than any here, by some tenths of an eV or more, which would move or add levels on the valence band's side."]}, "run_times": ["HSE06 single point, with a search for lower states, in our DFT code (96 atoms): 127 s on 8 vCPUs (AMD EPYC).", "HSE06 relaxation, with a search for lower states, in our DFT code, 2 runs (96 atoms): 59 to 1,388 s each on 8 vCPUs (AMD EPYC).", "HSE06 band edges of the host in our DFT code (4 atoms): 4 s on 16 vCPUs (AMD EPYC).", "HSE06 relaxation, with a search for lower states, in our DFT code, 11 runs (96 atoms): 13 to 44 s each on one H200.", "DD-RSH-CAM single point, with a search for lower states, in our DFT code (96 atoms): 214 s on 8 vCPUs (AMD EPYC).", "DD-RSH-CAM relaxation, with a search for lower states, in our DFT code (96 atoms): 92 s on 8 vCPUs (AMD EPYC).", "DD-RSH-CAM band edges of the host in our DFT code (4 atoms): 5 s on 16 vCPUs (AMD EPYC).", "DD-RSH-CAM relaxation, with a search for lower states, in our DFT code, 10 runs (96 atoms): 22 to 160 s each on one H200.", "HSE06 single point, with a search for lower states, in our DFT code (96 atoms): 11 s on one H200.", "DD-RSH-CAM single point, with a search for lower states, in our DFT code (96 atoms): 21 s on one H200.", "HSE06 single point of a reference in our DFT code, 2 runs (1 to 12 atoms): 19 to 20 s each on 8 vCPUs (AMD EPYC).", "r²SCAN+rVV10 single point, with a search for lower states, in our DFT code, 5 runs (96 atoms): 29 to 91 s each on 8 vCPUs (AMD EPYC).", "r²SCAN+rVV10 single point of a reference in our DFT code, 2 runs (1 to 12 atoms): 6 to 7 s each on 8 vCPUs (AMD EPYC)."]}